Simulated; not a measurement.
{"formula": "Ta3GaC2", "space_group": "P6_3/mmc", "property": "dilute substitutional solute", "of": {"solute": "Al"}, "method": {"name": "r²SCAN supercell, relaxed in a fixed cell and corrected for its strain", "program": "dft", "known_error": "In pure non-magnetic metals, plain r²SCAN missed 22 measured heats of solution by 0.13 eV on average and up to 0.5, 32 changes of volume by 0.6 Å³ and up to 3.8, with transition metals' the worst, and 18 bindings with a vacancy by 0.07 eV and up to 0.2, and all three heats at saturation were 0.3 to 0.7 eV too high; no compound was checked."}, "notes": ["One atom of Al took the place of one of Ga or Ta or C in a supercell of 108 atoms that repeats every 9.3 Å, and the atoms were relaxed in the fixed cell. Each of four unlike sites was calculated.", "An element's sites are numbered in the order in which the structure lists them.", "The values leave out spin–orbit coupling."], "values": {"replaces": "Ga", "heat_of_solution_from_its_element_eV": -0.34, "chemical_potential_of_the_replaced_atom_for_that_heat_from_its_element_eV": -0.29, "heat_of_solution_at_saturation_eV": 0.03, "change_of_volume_Å3_per_solute_atom": 0.3}, "structure": {"cell": {"a": 3.095, "c": 18.964}, "sites": [["Ta", "2a", 0, 0, 0], ["Ta", "4f", "1/3", "2/3", 0.1354], ["Ga", "2b", 0, 0, 0.25], ["C", "4f", "1/3", "2/3", 0.5689]], "relaxed_in": "r²SCAN", "starting_structure": "a calculated one, made by putting other elements into a structure from the Materials Project or the Crystallography Open Database and relaxing it with the learned potential PET-OMat"}, "ground_state": {"method": "r²SCAN", "program": "dft", "energy_above_hull_meV_per_atom": 0, "magnetic_order": "none"}, "notes_on_the_results": {"notes": ["Its heat of solution on Ga is −0.34 eV, counted from fcc Al (space group Fm-3m), so dissolving it gives off heat. That is for the growth of the host that favours the solute most, with a chemical potential, counted from the element at 0 K, of −0.29 eV for Ga, in equilibrium with solid Ta₄C₃ from our own calculations and solid Ta₂C from the Materials Project. The heat would be 1.16 eV on Ta2, 1.21 eV on Ta1 and 5.06 eV on C, in the growth that favours each. So those differences needn't be site preferences. The Al prefers the site of Ga to that of Ta2 by 1.81 eV where the host is grown poorest in Ga or C, and the site of Ga to that of Ta2 by 1.21 eV where it is poorest in Ta. At saturation the heat on Ga is 0.03 eV, with chemical potentials, counted from the elements at 0 K, of −0.22 eV for Al and −0.14 eV for Ga, in equilibrium with solid Ta₃AlC₂ from the Materials Project. The higher the heat at saturation, the less dissolves.", "With the Al on Ga, relaxing moves the nearest atoms: 6 Ta by 0.01 Å outwards; 6 Ga by 0.02 Å inwards. The Al stays on the site, and as nearest neighbours has 6 Ta at 2.82 Å and 6 Ga at 3.08 Å. By the cell's stress and the host's bulk modulus, each atom of Al would swell the crystal by 0.3 Å³, or 2% of a mean atom's volume. This state has no moments, and no run started with one on the solute.", "On Ta2 the Al would change the volume by −0.7 Å³, and has 3 C at 2.11 Å. On Ta1 it would change the volume by −3.2 Å³, and has 6 C at 2.17 Å. On C it would change the volume by +12.8 Å³, and has 6 Ta at 2.35 to 2.46 Å.", "No site between the atoms was calculated. Each cell was relaxed again after the Al had been pushed 0.3 Å off its place, so that no symmetry could hold it. That gained no more than 0.02 eV. A lower form may still have been missed. Zero-point motion and the entropy of vibrations are left out."]}, "run_times": {"this_property": ["Choice of a supercell: 2 s on 16 vCPUs (AMD EPYC).", "r²SCAN single point, 3 runs (12 atoms, 1,323 k-points): 25 to 34 s each on 4 vCPUs (Intel Xeon), summing to 93 s.", "r²SCAN single point, 8 runs (108 atoms): from 53 s to 4.6 min (both of those: 18 k-points, spin-polarised) on 16 vCPUs, summing to 20 min.", "r²SCAN relaxation in a fixed cell, 12 runs (108 atoms, 18 k-points): from 37 s (3 steps) to 5.0 min (5 steps) on 16 vCPUs, summing to 26 min.", "Together these used 12 vCPU-hours.", "Its runs, timed or not, include those on the perfect crystal, but not any shared ones behind its elements' energies and its competing phases."]}}